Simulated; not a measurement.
{"formula": "FeRuIr3", "space_group": "C2/m", "property": "Mössbauer parameters", "of": {"nucleus": "193Ir"}, "method": {"name": "r²SCAN", "program": "dft", "known_error": "These runs use the DFT code's usual PAW data, as the ground state did."}, "notes": ["The hyperfine field rests on the calculated magnetic order, leaves out its orbital and dipolar parts, which can be as large, and isn't given as a value. It has hardly been tested at this nucleus, and may be several times off.", "Spin–orbit coupling is left out, which can move the gradients at and beside Ir. In our tests it moved some heavy elements' by next to nothing, and Bi's in Bi₂Se₃ by over half.", "The gradients are those of the magnetic state, whose order, uneven filling of the orbitals or slight distortion can give a site a gradient or an asymmetry that the structure's symmetry forbids.", "The remaining notes are on the crystal's structure and ground state.", "r²SCAN puts the magnetic metals Cr, Fe and Co too low in energy beside many of their compounds, so one that has been made can seem unstable, most of all where that element is among its competing phases.", "r²SCAN can give a metal moments that are too large, or that the real one lacks, and can choose the wrong order."], "structure": {"cell": {"a": 9.799, "b": 2.716, "c": 10.299, "beta": 93.23}, "sites": [["Fe", "4i", 0.1355, 0, 0.4848], ["Ru", "4i", 0.3333, 0, 0.0829], ["Ir", "4i", 0.0675, 0, 0.1167], ["Ir", "4i", 0.2654, 0, 0.7128], ["Ir", "4i", 0.4667, 0, 0.3245]], "relaxed_in": "r²SCAN", "starting_structure": "a calculated one from the Alexandria database"}, "values": {"sites": {"Ir1": {"isomer_shift_mm_per_s": 0.48, "quadrupole_splitting_mm_per_s": 0.59, "Vzz_1e21_V_per_m2": 3.7, "asymmetry": 0.51, "Vzz_axis": "at 35° to its shortest bond (to Ru)", "contact_hyperfine_field_T": null}, "Ir2": {"isomer_shift_mm_per_s": 0.47, "quadrupole_splitting_mm_per_s": -0.61, "Vzz_1e21_V_per_m2": -3.93, "asymmetry": 0.14, "Vzz_axis": "towards a neighbouring Fe", "contact_hyperfine_field_T": null}, "Ir3": {"isomer_shift_mm_per_s": 0.38, "quadrupole_splitting_mm_per_s": -0.55, "Vzz_1e21_V_per_m2": -3.5, "asymmetry": 0.37, "Vzz_axis": "along b (towards a neighbouring Ir)", "contact_hyperfine_field_T": null}}, "mean_isomer_shift_mm_per_s": 0.44}, "ground_state": {"method": "r²SCAN", "program": "dft", "energy_above_hull_meV_per_atom": 60, "magnetic_order": "antiferromagnetic"}, "notes_on_the_results": {"notes": ["The parameters are for atoms at rest. Velocities are for the γ ray of 73 keV. The splitting has the sign of eQVzz, for the ground level's tabulated quadrupole moment Q of +751 mb (Stone, IAEA, INDC(NDS)-0833, 2021). A site's number counts its element's sites in the structure's order.", "At Ir1 the calculation gives a contact hyperfine field of size 8.8 T.", "At Ir2 the calculation gives a contact hyperfine field of size 26.2 T.", "At Ir3 the calculation gives a contact hyperfine field of size 2.1 T.", "By Löwdin's projections in the DFT code, Ir1's d orbitals hold 7.83 electrons, and dxy + dx²−y² − (dxz + dyz)/2 − dz² is 0.00, with z along the axis of Vzz; Ir2's d orbitals hold 7.91 electrons, and dxy + dx²−y² − (dxz + dyz)/2 − dz² is −0.11, with z along the axis of Vzz; Ir3's d orbitals hold 7.96 electrons, and dxy + dx²−y² − (dxz + dyz)/2 − dz² is +0.02, with z along the axis of Vzz. These counts move charge from anions to cations, so they compare only between sites with like neighbours, and to about 0.03 electron. A positive imbalance makes Vzz more positive, but uneven p orbitals, which aren't counted, often outweigh it.", "The isomer shift is against Ir metal, from the density at the nucleus by a straight line that is fitted to the measured shifts of 7 sites. So few sites make the known error itself unsure, and five of them are complex ions, which we calculated in salts of our own choice.", "The remaining notes are on the crystal's structure and ground state.", "Against the structure on which the magnetic orders were first compared, the lowest one's relaxation shifts atoms by up to 0.07 Å."]}, "run_times": {"this_property": ["r²SCAN single point with electric field gradients (20 atoms, 700 k-points, spin-polarised): 7.9 min on 16 vCPUs (Intel Xeon).", "r²SCAN single point with electric field gradients on a coarser k-mesh as a check (20 atoms, 336 k-points, spin-polarised): 62 s on 16 vCPUs (Intel Xeon).", "r²SCAN single point (20 atoms, 336 k-points, spin-polarised): 81 s on 16 vCPUs (AMD EPYC).", "Together these used 2.7 vCPU-hours."]}}